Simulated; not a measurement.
{"formula": "KBiCu2F8", "space_group": "I422", "property": "refractive index and optical absorption", "method": {"name": "r²SCAN by independent particles, moved to HSE06's gap, without excitons, local fields, phonons or spin–orbit coupling", "program": "dft", "known_error": "We have no test on magnets, and in our tests on 54 other crystals with direct gaps over 1.2 eV, it missed the refractive index measured below the gap by 3% on average."}, "notes": ["Spin–orbit coupling, which is left out, narrows the band gap by an estimated 0.10 eV, and may move the onsets by as much.", "The onsets share the error of HSE06's gap. In our tests on 44 magnetic insulators of 3d metals, HSE06 missed the measured gap, mostly an edge of absorption, by 0.7 eV on average, and was usually too wide.", "The remaining notes are on the crystal's structure and ground state.", "r²SCAN can choose the wrong magnetic order, or give one to a crystal that really has none."], "caution": "Some of these results are doubtful; see the notes after them.", "structure": {"cell": {"a": 5.702, "c": 10.46}, "sites": [["K", "2a", 0, 0, 0], ["Bi", "2b", 0, 0, 0.5], ["Cu", "4d", 0, 0.5, 0.25], ["F", "16k", 0.1483, 0.3112, 0.6255]], "relaxed_in": "r²SCAN", "starting_structure": "a calculated one, made by putting other elements into a structure from the Materials Project or the Crystallography Open Database and relaxing it with the learned potential PET-OMat"}, "values": {"refractive_index_at_long_wavelengths": 1.58, "electronic_permittivity": 2.5, "refractive_index_at_589_nm": 1.6, "refractive_index_at_589_nm_by_polarisation": {"across c": 1.59, "along c": 1.62}, "birefringence_at_long_wavelengths": 0.031, "birefringence_at_589_nm": 0.035, "abbe_number": 49, "onset_of_direct_absorption_at_1_per_μm_eV": 4.99, "onset_above_band_gap_eV": 0.19, "onset_of_direct_absorption_at_10_per_μm_eV": 5.02, "direct_absorption_at_589_nm_per_μm": 0, "efficiency_of_an_ideal_solar_cell_0.5_μm_thick_by_direct_absorption_percent": 0.0}, "ground_state": {"method": "r²SCAN", "program": "dft", "energy_above_hull_meV_per_atom": 15, "magnetic_order": "antiferromagnetic"}, "notes_on_the_results": {"notes": ["Every transition is moved up by 2.62 eV, which makes the least direct gap 4.98 eV, as in HSE06. The band gap in HSE06 is 4.80 eV, and without phonons nothing is absorbed between the two.", "The transition across r²SCAN's least direct gap is weak: its Kane energy 2|p|²/m is 0.01 eV, as a mean over polarisations (0.02 across c and 0.00 along c). That is summed over the 2 transitions within about 0.03 eV of the lowest. No transition at that point up to 3.0 eV higher has a mean Kane energy of 1 eV. But absorption is strong just above that gap, so the transition across the least direct gap doesn't describe the edge.", "The polarisations' onsets lie close together: their spread, from where one reaches 1 per μm to where all do, is 0.01 eV.", "Up to 12 eV, the mean ε₂, smoothed by 0.1 eV, has 7 peaks, of which the lowest in energy and the most prominent are 0.95 at 5.1 eV, 0.60 at 5.9 eV, 0.91 at 7.3 eV and 2.4 at 10.7 eV.", "The shift exceeds the gap that it corrects, so the strength of the absorption near the edge is uncertain. Where that absorption is strong, the index is uncertain too, even at long wavelengths. In a magnet one shift for all transitions is crude, and those within an ion's own shell, which colour many such crystals, are missing. If p, d or f levels of Bi form a band edge, spin–orbit coupling mixes them, which can brighten a weak or forbidden transition, though not one that parity forbids.", "The remaining notes are on the crystal's structure and ground state.", "Without a U, the gap in r²SCAN of a compound with moments on an open d shell can be several times too narrow."]}, "run_times": {"this_property": ["HSE06 single point with band energies, 2 runs (24 atoms, 18 k-points, spin-polarised): 89 s (bands at 4 k-points) and 97 s (bands at 1 k-point) on 16 vCPUs (Intel Xeon).", "r²SCAN single point with independent-particle optics (24 atoms, 128 k-points, 191 bands, k·p interpolation between the k-points, spin-polarised): 38 s on 16 vCPUs (AMD EPYC).", "r²SCAN single point with independent-particle optics (24 atoms, 128 k-points, 1 k-point for the optics, 35 empty bands, spin-polarised): 76 s on 16 vCPUs (Intel Xeon).", "Together these used 80 vCPU-minutes."]}}